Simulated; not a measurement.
{"material": "amorphous SiO₂/largely crystalline HfO₂ with an oxide layer of 50% Nb and 50% Sc, at 10.9×10¹⁴ cations/cm²", "family": "thinner and thicker dipole layers between amorphous silica and largely crystalline hafnia", "design": {"dopant": "Nb", "codopant": "Sc", "share": 50, "cations": 12}, "added_cations_1e14_per_cm2": {"Nb": 5.44, "Sc": 5.44}, "method": "Learned potentials made this structure. NEP89 quenched the two films, and PET-MAD relaxed them, and then, with every mass set to 25 u, melted the middle of the stack at 5000 K, held it at 3200 K for 4.5 ps, cooled it to 1400 K in 9 ps and then to 100 K, and relaxed it. r²SCAN at 500 eV (PAW, Γ point, dipole correction) then relaxed it for up to 12 steps, towards 0.12 eV/Å. Atoms tagged 0 stayed where the potentials put them, and those tagged 2 moved as one body. The undoped stacks' and crystalline oxides' values were calculated beforehand in the DFT code, with the same PAW files. A threshold shift is the vacuum step of a blank, which is the same stack with a layer of HfO₂, less this stack's. The blank's layer has as many cations as this one. What HSE06 adds to the blank is taken from a blank with eight. No cell was tested for whether bonds still join the silica to the hafnia.", "check_against_measurements": "At this dose the method failed its check. With La, Al and Y, mean shifts from the blank were 0.37 V off, where predicting no shift gives 0.29, though the three came out in the measured order. From the stack with no layer, which wasn't the check's zero, they were 0.20 V off. The measured values were interpolated or scaled from other doses, and the other elements and quantities are unchecked at this one. No measured shift was compared for Nb. Measured with Sc alone, in other stacks: −0.05 V for a whole film of its oxide, with fixed charge taken out (Adachi et al., ECS Transactions 11(4), 157, 2007).", "limits": "There is no silicon channel, gate metal or fixed charge, and the layer was put at the interface by hand. The potentials have no explicit long-range electrostatics. PET-MAD's energies favour large dipoles more than r²SCAN's do, so it probably exaggerates differences between layers. The slab's free faces can set its gap. The melt's height is fixed by an assumed volume for each oxide, which the added thickness mostly repeats.", "note": "This is one small glass. Its step scatters from glass to glass by 0.6 to 1.2 V, depending on the layer, so only the mean of many is a prediction. A state's shares are as the DFT code divides it among the atoms, and another division would give other shares.", "zero_of_the_shifts": "The blank only adds HfO₂ to HfO₂, which should shift nothing, yet its vacuum step lies 0.41 ± 0.05 V from that of the stack with no layer, for an unknown cause. So the zero of these shifts is unsure by about that much, and those from the blank were mostly more negative than the measured ones. This layer's mean shift is negative from the blank and positive from the stack with no layer, so the calculation doesn't show which way it moves a threshold.", "threshold_shift_of_all_cells_V": {"mean": -0.199, "standard_error": 0.065, "cells": 128, "mean_from_the_stack_with_no_layer": 0.211}, "r2SCAN": {"vacuum_step_hafnia_less_silica_eV": 0.131, "slab_gap_eV": 2.788, "highest_filled_state_shares": {"Si": 0.0, "O": 0.94, "Hf": 0.03, "Nb": 0.01, "Sc": 0.02}, "lowest_empty_state_shares": {"Si": 0.49, "O": 0.51, "Hf": 0.0, "Nb": 0.0, "Sc": 0.0}, "threshold_shift_V": -1.634, "largest_force_left_eV_per_angstrom": 0.324, "dopants": {"Nb": {"effective_coordination_number": 4.61, "oxygen_bond_angstrom": 1.916, "share_of_its_oxygens_on_Si": 0.37, "share_of_its_oxygens_on_Hf": 0.33}, "Sc": {"effective_coordination_number": 5.41, "oxygen_bond_angstrom": 2.095, "share_of_its_oxygens_on_Si": 0.07, "share_of_its_oxygens_on_Hf": 0.69}}, "Si_O_Si_bridges": 41, "oxygens_on_one_Si": 13, "O_O_bonds": 0}, "structure_from_the_learned_potentials": {"cell_angstrom": [10.5, 10.5, 31.0], "elements": "Si O O Si O O Si O O O O O O O O O O O Si Si O Si O O O O Si Si O O Si O O Si Si O Si O Si Si O O O O Si Si O O O O O O O Si Si O O O Si Si Si O O Si O O O Si O O O Si O O O O Hf O O O O Hf O O O O Hf O O O O O O Hf O Hf O O Hf O O O O Hf Hf Hf Hf Hf O Hf Hf Hf Hf O Hf Hf Hf O Hf O O O O Hf O Hf O O O O O O O O O O Hf O O Hf O Hf O O O O O O O Nb O Sc Nb Sc Sc Sc O O Nb O O O O O O O O O O Nb O O O O Nb Sc O Nb Sc O", "tags": "001001101000110110010000100110111011001001111000011011011100100101110101111211211112112222121222212212221121211121221122111221112212122211222112111111111111111111111111111111111111", "positions_angstrom": [[9.808, 4.388, 6.26], [6.827, 3.411, 8.054], [9.778, 6.902, 12.319], [0.954, 9.727, 6.707], [6.502, 7.398, 5.711], [4.877, 6.69, 10.145], [2.965, 4.539, 9.502], [2.878, 5.903, 8.616], [8.624, 7.535, 10.033], [0.759, 0.532, 5.722], [5.803, 4.938, 6.263], [9.678, 7.114, 7.715], [1.505, 1.57, 14.141], [4.685, 0.611, 11.61], [9.866, 4.404, 7.875], [3.106, 8.421, 9.38], [9.268, 1.627, 12.315], [4.779, 7.23, 7.548], [6.358, 0.833, 6.695], [8.78, 0.321, 11.43], [8.28, 4.0, 5.866], [10.03, 7.358, 6.152], [0.396, 3.266, 5.767], [7.738, 0.859, 7.594], [3.363, 4.85, 11.039], [0.888, 8.255, 6.026], [6.811, 3.658, 6.457], [10.041, 7.099, 10.768], [2.344, 9.966, 11.381], [4.859, 0.7, 7.411], [0.044, 4.317, 9.33], [2.888, 7.355, 11.758], [6.175, 2.226, 13.192], [3.263, 0.778, 7.846], [5.74, 3.214, 9.19], [0.87, 3.713, 12.627], [3.914, 7.117, 8.892], [10.159, 9.804, 7.729], [6.029, 1.439, 11.829], [6.037, 6.415, 6.907], [4.265, 3.652, 8.873], [6.383, 7.557, 16.036], [6.127, 2.558, 10.539], [1.586, 3.761, 9.278], [4.09, 6.258, 11.544], [0.844, 1.93, 6.572], [7.196, 6.24, 8.065], [6.655, 10.052, 5.714], [10.175, 5.834, 5.585], [2.615, 2.092, 11.82], [0.083, 5.745, 10.066], [2.39, 1.992, 7.135], [0.692, 8.198, 10.462], [3.18, 0.802, 11.063], [7.415, 8.677, 6.108], [9.335, 9.534, 12.183], [9.694, 3.374, 10.326], [3.255, 1.016, 9.445], [9.21, 0.554, 8.241], [8.287, 7.394, 8.483], [2.11, 2.795, 13.217], [6.299, 2.237, 5.851], [8.869, 8.301, 5.464], [2.238, 8.476, 10.775], [10.222, 1.77, 7.772], [7.744, 6.719, 13.914], [7.172, 0.372, 11.52], [6.386, 2.908, 14.697], [7.6, 8.695, 7.751], [9.139, 0.45, 9.852], [2.43, 9.941, 7.375], [7.915, 5.144, 13.606], [2.791, 5.515, 21.773], [9.782, 10.457, 21.923], [4.947, 0.506, 19.519], [6.244, 8.964, 25.524], [2.883, 4.169, 19.959], [1.457, 7.868, 20.339], [2.746, 8.967, 25.526], [8.693, 9.191, 17.441], [2.37, 2.274, 20.427], [0.906, 0.947, 21.205], [8.069, 8.034, 19.771], [4.491, 6.562, 23.522], [4.426, 5.687, 19.735], [7.863, 9.362, 14.643], [4.489, 2.564, 25.098], [9.743, 6.526, 25.483], [0.993, 9.286, 23.713], [2.743, 3.712, 25.536], [6.145, 0.315, 21.819], [6.24, 1.271, 25.469], [7.52, 3.049, 20.586], [2.743, 10.401, 23.993], [0.985, 1.316, 23.513], [6.245, 10.402, 23.996], [4.489, 1.311, 23.513], [10.043, 2.392, 21.178], [9.744, 10.406, 23.999], [9.744, 8.969, 25.531], [9.63, 5.23, 21.879], [4.494, 9.284, 23.707], [7.993, 1.315, 23.517], [4.495, 7.818, 25.103], [0.87, 6.347, 21.41], [6.183, 4.275, 19.672], [0.99, 2.564, 25.103], [0.812, 5.429, 17.523], [6.238, 3.712, 25.526], [10.18, 8.601, 19.748], [8.025, 6.715, 21.387], [9.359, 3.296, 16.32], [7.996, 7.818, 25.104], [4.645, 3.308, 20.815], [6.241, 5.152, 24.002], [2.742, 5.153, 24.009], [6.35, 9.491, 20.179], [6.216, 5.453, 21.758], [0.994, 7.82, 25.108], [9.741, 1.273, 25.474], [7.793, 2.478, 15.318], [2.748, 0.152, 21.86], [6.36, 8.005, 21.674], [9.743, 5.156, 24.01], [7.996, 6.564, 23.521], [8.992, 0.622, 18.138], [9.255, 5.176, 17.042], [5.148, 2.66, 15.664], [7.994, 4.038, 23.716], [7.997, 9.287, 23.711], [6.292, 5.966, 18.154], [2.743, 6.525, 25.479], [0.233, 0.054, 19.379], [2.739, 1.27, 25.464], [0.992, 4.039, 23.721], [6.246, 6.522, 25.474], [4.302, 1.352, 21.209], [3.001, 1.855, 16.893], [4.488, 4.035, 23.711], [7.991, 2.566, 25.103], [9.74, 3.715, 25.535], [4.69, 6.764, 21.471], [9.791, 7.708, 21.544], [0.989, 6.567, 23.525], [3.985, 7.833, 14.518], [5.501, 3.166, 18.263], [5.087, 6.12, 12.755], [0.099, 8.309, 14.61], [9.154, 2.739, 18.289], [9.133, 8.271, 13.662], [6.104, 8.788, 18.195], [3.404, 3.813, 16.103], [4.893, 7.286, 18.302], [2.288, 8.028, 15.613], [8.202, 1.379, 21.472], [9.376, 3.879, 20.104], [10.136, 1.221, 16.456], [4.514, 5.484, 15.815], [5.325, 6.623, 14.7], [1.5, 6.332, 16.022], [0.851, 3.586, 16.329], [7.146, 0.751, 17.33], [9.241, 4.311, 14.124], [0.879, 4.902, 19.859], [5.292, 10.256, 16.029], [10.276, 7.099, 18.415], [2.67, 4.533, 18.006], [1.822, 9.934, 16.137], [8.021, 4.615, 12.051], [1.496, 1.183, 16.006], [7.982, 0.185, 19.858], [8.097, 5.46, 19.728], [6.578, 4.543, 14.349], [3.075, 3.652, 14.115], [6.902, 9.501, 16.33], [5.158, 1.396, 17.447], [3.473, 7.69, 17.285], [9.579, 3.45, 12.241], [8.227, 6.801, 18.019], [4.535, 8.182, 20.012]]}, "structure_after_r2SCAN": {"cell_angstrom": [10.5, 10.5, 31.0], "elements": "Si O O Si O O Si O O O O O O O O O O O Si Si O Si O O O O Si Si O O Si O O Si Si O Si O Si Si O O O O Si Si O O O O O O O Si Si O O O Si Si Si O O Si O O O Si O O O Si O O O O Hf O O O O Hf O O O O Hf O O O O O O Hf O Hf O O Hf O O O O Hf Hf Hf Hf Hf O Hf Hf Hf Hf O Hf Hf Hf O Hf O O O O Hf O Hf O O O O O O O O O O Hf O O Hf O Hf O O O O O O O Nb O Sc Nb Sc Sc Sc O O Nb O O O O O O O O O O Nb O O O O Nb Sc O Nb Sc O", "tags": "001001101000110110010000100110111011001001111000011011011100100101110101111211211112112222121222212212221121211121221122111221112212122211222112111111111111111111111111111111111111", "positions_angstrom": [[9.808, 4.388, 6.26], [6.827, 3.411, 8.054], [9.778, 6.706, 12.255], [0.954, 9.727, 6.707], [6.502, 7.398, 5.711], [4.865, 6.628, 10.127], [2.92, 4.51, 9.444], [2.878, 5.903, 8.616], [8.632, 7.484, 10.026], [0.759, 0.532, 5.722], [5.803, 4.938, 6.263], [9.678, 7.114, 7.715], [1.696, 1.528, 14.099], [4.686, 0.303, 11.372], [9.866, 4.404, 7.875], [3.122, 8.435, 9.363], [9.362, 1.414, 12.258], [4.779, 7.23, 7.548], [6.358, 0.833, 6.695], [8.791, 0.114, 11.423], [8.28, 4.0, 5.866], [10.03, 7.358, 6.152], [0.396, 3.266, 5.767], [7.738, 0.859, 7.594], [3.217, 4.83, 10.989], [0.888, 8.255, 6.026], [6.811, 3.658, 6.457], [10.062, 7.04, 10.737], [2.23, 9.998, 11.323], [4.859, 0.7, 7.411], [0.035, 4.277, 9.334], [2.915, 7.374, 11.699], [5.925, 2.027, 12.99], [3.263, 0.778, 7.846], [5.724, 3.164, 9.164], [0.911, 3.59, 12.653], [3.914, 7.117, 8.892], [10.159, 9.804, 7.729], [5.977, 1.194, 11.661], [6.037, 6.415, 6.907], [4.265, 3.652, 8.873], [5.72, 6.972, 15.356], [6.098, 2.328, 10.405], [1.567, 3.705, 9.184], [4.019, 6.186, 11.48], [0.844, 1.93, 6.572], [7.196, 6.24, 8.065], [6.655, 10.052, 5.714], [10.175, 5.834, 5.585], [2.866, 2.11, 11.876], [0.148, 5.733, 9.983], [2.39, 1.992, 7.135], [0.688, 8.163, 10.433], [3.173, 0.771, 11.038], [7.415, 8.677, 6.108], [9.247, 9.298, 12.173], [9.706, 3.354, 10.352], [3.184, 1.057, 9.425], [9.21, 0.554, 8.241], [8.287, 7.394, 8.483], [2.258, 2.815, 13.26], [6.299, 2.237, 5.851], [8.869, 8.301, 5.464], [2.223, 8.488, 10.745], [10.222, 1.77, 7.772], [8.019, 6.238, 14.144], [7.185, 0.196, 11.47], [6.162, 2.437, 14.559], [7.6, 8.695, 7.751], [9.14, 0.349, 9.837], [2.43, 9.941, 7.375], [7.827, 4.707, 13.761], [2.32, 4.616, 21.496], [9.386, 9.45, 21.567], [4.571, -0.277, 19.203], [5.774, 8.002, 25.241], [2.462, 3.33, 19.774], [0.996, 7.153, 20.372], [2.276, 8.005, 25.243], [8.192, 8.344, 17.099], [1.916, 1.43, 20.179], [0.482, 0.146, 20.957], [7.63, 7.26, 19.629], [4.02, 5.599, 23.239], [4.0, 4.894, 19.491], [7.452, 8.893, 14.409], [4.019, 1.602, 24.815], [9.272, 5.563, 25.2], [0.522, 8.324, 23.43], [2.272, 2.75, 25.253], [5.694, -0.589, 21.51], [5.77, 0.309, 25.186], [7.019, 2.175, 20.294], [2.273, 9.439, 23.71], [0.514, 0.354, 23.23], [5.774, 9.44, 23.713], [4.018, 0.349, 23.23], [9.53, 1.502, 21.009], [9.274, 9.443, 23.716], [9.274, 8.007, 25.248], [9.161, 4.306, 21.63], [4.023, 8.322, 23.424], [7.523, 0.353, 23.234], [4.024, 6.856, 24.82], [0.378, 5.481, 21.159], [5.757, 3.528, 19.459], [0.52, 1.601, 24.82], [0.365, 4.752, 17.463], [5.767, 2.75, 25.243], [9.701, 7.908, 19.869], [7.542, 5.843, 21.174], [9.015, 2.536, 16.264], [7.525, 6.856, 24.82], [4.212, 2.434, 20.561], [5.77, 4.19, 23.719], [2.271, 4.191, 23.726], [5.913, 8.599, 19.87], [5.728, 4.576, 21.472], [0.523, 6.858, 24.825], [9.27, 0.311, 25.191], [7.535, 1.859, 15.093], [2.3, -0.713, 21.576], [5.886, 7.136, 21.437], [9.272, 4.193, 23.726], [7.526, 5.602, 23.238], [8.664, -0.262, 17.826], [8.847, 4.396, 17.009], [4.919, 2.017, 15.447], [7.523, 3.076, 23.433], [7.526, 8.324, 23.428], [5.975, 5.255, 17.983], [2.273, 5.562, 25.196], [-0.183, -0.746, 19.13], [2.268, 0.308, 25.181], [0.522, 3.077, 23.438], [5.776, 5.56, 25.191], [3.863, 0.474, 20.932], [2.716, 1.289, 16.9], [4.018, 3.073, 23.428], [7.52, 1.604, 24.82], [9.27, 2.752, 25.252], [4.22, 5.963, 21.214], [9.285, 6.783, 21.496], [0.518, 5.604, 23.242], [3.101, 6.865, 14.352], [4.858, 2.58, 17.958], [4.996, 5.814, 12.66], [-0.202, 8.079, 14.679], [8.728, 1.84, 18.137], [8.934, 7.921, 13.619], [5.694, 7.886, 17.846], [3.462, 3.194, 16.378], [4.383, 6.435, 18.001], [1.689, 7.536, 15.623], [7.696, 0.507, 21.161], [8.933, 3.022, 19.902], [9.859, 0.507, 16.235], [4.137, 5.049, 16.317], [4.522, 5.812, 14.606], [0.838, 5.863, 16.038], [0.485, 2.868, 16.3], [6.786, 0.003, 17.025], [9.109, 3.746, 14.195], [0.417, 4.007, 19.654], [4.81, 9.59, 15.844], [9.834, 6.312, 18.524], [2.244, 3.923, 17.887], [1.669, 9.58, 15.757], [7.986, 4.343, 12.161], [1.26, 0.814, 15.835], [7.569, -0.669, 19.53], [7.661, 4.604, 19.55], [6.413, 4.122, 14.416], [3.168, 3.787, 14.157], [6.433, 8.786, 16.043], [4.804, 0.618, 17.262], [2.97, 7.218, 17.198], [9.613, 3.249, 12.296], [7.862, 6.074, 17.897], [4.112, 7.378, 19.741]]}, "run_times": ["melt and quench of 2 cells with the learned potential PET-MAD, 64 runs (180 atoms): 2,268 to 5,567 s each on 4 vCPUs (AMD EPYC, Intel Xeon).", "r²SCAN relaxation, 128 runs (180 atoms): 93 to 1,139 s each on 16 vCPUs (AMD EPYC, Intel Xeon).", "HSE06 single point, 4 runs (180 atoms): 490 to 1,133 s each on 16 vCPUs (AMD EPYC, Intel Xeon)."]}